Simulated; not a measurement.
{"formula": "Na3GdI3Br3", "space_group": "R3", "property": "electric field gradients and quadrupole couplings", "method": {"name": "r²SCAN+rVV10", "program": "dft", "known_error": "In our tests on 74 crystals, none a known magnet or with a U, 83 quadrupole couplings lay typically 10% from the measured ones, but small ones can be far off, and in four salts with nearly degenerate d orbitals Fe's Mössbauer splittings were mostly 1.6 to 3 times too large."}, "notes": ["The gradients are for atoms at rest. Vzz is the tensor's principal value of largest size. A coupling is the size of eQVzz/h, for the isotope's tabulated quadrupole moment Q (Stone, IAEA, INDC(NDS)-0833, 2021). A site's number counts its element's sites in the structure's order.", "Spin–orbit coupling is left out, which can move the gradients at and beside Gd and I. In our tests it moved some heavy elements' by next to nothing, and Bi's in Bi₂Se₃ by over half.", "The gradient at Gd is less sure than the known error says: in our tests on three metals, Gd's was 0.4 to 1.6 times the measured one.", "The gradients are those of the magnetic state, whose order, uneven filling of the orbitals or slight distortion can give a site a gradient or an asymmetry that the structure's symmetry forbids. Where it makes a site's atoms differ, the largest is given. An NQR line leaves out the hyperfine field of that order, which would split it.", "The remaining notes are on the crystal's structure and ground state.", "The gap of a halide in r²SCAN+rVV10 is typically 25 to 35% too narrow, by our tests.", "With spin–orbit coupling a gap in r²SCAN+rVV10 is usually too narrow, so it needn't be nearer the real one than the gap without.", "r²SCAN+rVV10 can choose the wrong magnetic order, or give one to a crystal that really has none."], "caution": "Some of these results are doubtful; see the notes after them.", "values": {"sites": {"Na1": {"Vzz_1e21_V_per_m2": 0.105, "asymmetry": 0.0, "isotope": "23Na", "quadrupole_coupling_size_MHz": 0.264, "highest_NQR_line_MHz": 0.132}, "Na2": {"Vzz_1e21_V_per_m2": 0.051, "asymmetry": 0.0, "isotope": "23Na", "quadrupole_coupling_size_MHz": 0.129, "highest_NQR_line_MHz": 0.064}, "Na3": {"Vzz_1e21_V_per_m2": 0.126, "asymmetry": 0.0, "isotope": "23Na", "quadrupole_coupling_size_MHz": 0.318, "highest_NQR_line_MHz": 0.159}, "Gd": {"Vzz_1e21_V_per_m2": 0.4, "asymmetry": 0.0, "isotope": "155Gd", "quadrupole_coupling_size_MHz": 12.4, "highest_NQR_line_MHz": 6.19}, "I": {"Vzz_1e21_V_per_m2": 12.9, "asymmetry": 0.8, "isotope": "127I", "quadrupole_coupling_size_MHz": 215, "highest_NQR_line_MHz": 58.8}, "Br": {"Vzz_1e21_V_per_m2": 8.62, "asymmetry": 0.94, "Vzz_axis": "towards a neighbouring Gd", "isotope": "79Br", "quadrupole_coupling_size_MHz": 64.3, "highest_NQR_line_MHz": 36.6}}}, "structure": {"cell": {"a": 7.54, "c": 20.627}, "sites": [["Na", "3a", 0, 0, 0], ["Na", "3a", 0, 0, 0.1723], ["Na", "3a", 0, 0, 0.4781], ["Gd", "3a", 0, 0, 0.6801], ["I", "9b", 0.0179, 0.668, 0.2537], ["Br", "9b", 0, 0.3611, 0.419]], "relaxed_in": "r²SCAN+rVV10", "starting_structure": "a calculated one, made by putting other elements into a structure from the Materials Project or the Crystallography Open Database and relaxing it with the learned potential PET-OMat"}, "ground_state": {"method": "r²SCAN+rVV10", "program": "dft", "energy_above_hull_meV_per_atom": 34, "magnetic_order": "ferromagnetic", "kind_of_order_is_decided_in_this_method": false}, "notes_on_the_results": {"notes": ["By Löwdin's projections, Br's p orbital along the axis of Vzz holds 1.80 electrons, and the two across it 1.89 each on average. These counts move charge from anions to cations, so they compare only between sites with like neighbours, and to about 0.03 electron. In our tests an imbalance of under 0.2 electron followed the gradient poorly.", "Where the asymmetry is near 1, Vzz's sign and axis say little.", "The remaining notes are on the crystal's structure and ground state.", "The magnetic order is undecided, since the lowest states are too close to rank with confidence. The spins lie 7.5 Å or more apart and hardly couple, so they would be paramagnetic at all but the lowest temperatures."]}, "run_times": {"this_property": ["r²SCAN+rVV10 single point with electric field gradients (10 atoms, 128 k-points, spin-polarised): 63 s on 16 vCPUs (Intel Xeon).", "r²SCAN+rVV10 single point (10 atoms, 128 k-points, spin-polarised): 62 s on 16 vCPUs (Intel Xeon).", "Together these used 33 vCPU-minutes."]}}